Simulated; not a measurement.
{"formula": "Zr2AsPS2", "space_group": "Imm2", "property": "core-level binding energy in X-ray photoemission", "of": {"line": "As 3d5/2"}, "method": {"name": "HSE06 without the valence electrons' spin–orbit coupling, with a core electron lifted to the Fermi level on one atom in a supercell of 48 atoms, and the valence electrons relaxed (ΔSCF)", "program": "dft", "known_error": "In our tests without moments, this calculation in HSE06 put 15 measured lines of elements past Ti too low by 0.4 to 2.8 eV, so only differences between one element's crystals should be set against measurements."}, "notes": ["The energies are the calculation's own, with no measured line to set their scale. In the supercell, the DFT code's search for a lower state of the electrons was off. Satellites, vibrations and surfaces are left out."], "structure": {"cell": {"a": 3.608, "b": 12.44, "c": 5.01}, "sites": [["Zr", "4d", 0, 0.3637, 0], ["As", "2a", 0, 0, 0.2185], ["P", "2a", 0, 0, 0.7526], ["S", "4d", 0, 0.2874, 0.5009]], "relaxed_in": "r²SCAN", "starting_structure": "a calculated one from the Open Quantum Materials Database"}, "values": {"binding_energy_from_the_fermi_level_eV": 39.97, "counted_from": "the Fermi level"}, "ground_state": {"method": "r²SCAN", "program": "dft", "energy_above_hull_meV_per_atom": 1, "magnetic_order": "none"}, "notes_on_the_results": {"notes": ["The same calculation in plain r²SCAN gives 40.89 eV. Part of that difference is the core's own, and alike in all of the element's crystals."]}, "run_times": {"this_property": ["HSE06 single point (6 atoms, 240 k-points): 31 s on 16 vCPUs (Intel Xeon).", "HSE06 ΔSCF core-level binding energy from a ground state and a spin-polarised core-hole run (48 atoms, 32 k-points): 45 min on 32 vCPUs (Intel Xeon).", "r²SCAN single point (6 atoms, 256 k-points): 19 s on 4 vCPUs (Intel Xeon).", "r²SCAN ΔSCF core-level binding energy from a ground state and a spin-polarised core-hole run (48 atoms, 32 k-points): 3.3 min on 16 vCPUs (Intel Xeon).", "Together these used 25 vCPU-hours."]}}